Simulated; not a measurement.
{"formula": "Y3Mg4Rh4", "space_group": "Immm", "property": "plasma frequency and Fermi velocity", "method": {"name": "r²SCAN", "program": "The DFT code and BoltzTraP2 26.3.1", "known_error": "In our tests on 28 metals, its plasma frequencies missed the measured ones by 13% in the median and were mostly too high, most of all in the magnets Fe and FeSn, at 1.7 and 2.6 times the measured."}, "notes": ["BoltzTraP2 interpolated the bands from 454 irreducible k-points. The sums over the Fermi surface are at 300 K, without spin–orbit coupling. The plasma frequency is Drude's, unscreened. All electrons are taken to have one mean free path λ, which isn't calculated. Correlations that make electrons heavier are left out."], "structure": {"cell": {"a": 3.857, "b": 7.903, "c": 14.445}, "sites": [["Y", "2a", 0, 0, 0], ["Y", "4j", 0.5, 0, 0.387], ["Mg", "8l", 0, 0.3114, 0.3269], ["Rh", "4h", 0, 0.1958, 0.5], ["Rh", "4i", 0, 0, 0.2418]], "relaxed_in": "r²SCAN", "starting_structure": "a calculated one from the Alexandria database"}, "values": {"plasma_frequency_eV": 3.45, "rms_fermi_velocity_1e5_m_per_s": 4.95, "resistivity_times_mean_free_path_1e-16_ohm_m2": 22.0, "lowest_plasma_frequency_eV": 3.13, "highest_plasma_frequency_eV": 3.85, "resistivity_times_mean_free_path_along_best_axis_1e-16_ohm_m2": 18.0, "resistivity_times_mean_free_path_along_worst_axis_1e-16_ohm_m2": 28.2}, "ground_state": {"method": "r²SCAN", "program": "dft", "energy_above_hull_meV_per_atom": 80, "magnetic_order": "none"}, "notes_on_the_results": {"notes": ["The plasma frequency is 3.85 eV along b, 3.34 along a and 3.13 along c, with a root mean square of 3.45. On their own k-mesh, these sums have 0.37 states per eV and atom at the Fermi level.", "The resistivity times λ is 18.0 × 10⁻¹⁶ Ω m² along b, 22.2 along a and 28.2 along c, with a harmonic mean of 22.0."]}, "run_times": {"this_property": ["r²SCAN single point with band energies, 5 runs (11 atoms, 225 k-points): from 6 s (bands at 77 k-points) to 28 s (bands at 320 k-points) on 16 vCPUs (AMD EPYC), summing to 88 s.", "BoltzTraP2, band interpolation and Boltzmann transport, 3 runs (11 atoms, 7 bands): from 5 s (77 irreducible k-points) to 5 s (454 irreducible k-points) on 4 vCPUs (AMD EPYC), summing to 15 s.", "Together these used 24 vCPU-minutes."]}}